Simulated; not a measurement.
{"formula": "Sr4SbNTe", "space_group": "Cmcm", "property": "Seebeck coefficient against doping and temperature", "of": {"carriers": "electrons"}, "method": {"name": "Boltzmann equation at a constant relaxation time, on HSE06's bands with spin–orbit coupling, as our own script fitted them to its levels and r²SCAN's", "program": "The DFT code and BoltzTraP2 26.3.1", "known_error": "In our tests on 16 doped crystals with gaps under 1 eV in r²SCAN, it missed 66 measured coefficients by 20 μV/K in the median, and nine in ten by under 70. Our checks add no k-points between the lines that a note describes, so a value can occasionally be off by several times what they show, above all where many bands cross near an edge, as in a supercell."}, "notes": ["Each mass is that of one parabolic band with as many electrons and the same conductivity or Seebeck coefficient.", "The values without an axis are for grains of all orientations side by side.", "While one sign of carrier conducts, the coefficient depends on how the relaxation time changes with energy, and not on its length. The second set of values has scattering in proportion to the density of states, which in doped crystals missed measurements by more, nearly always falling short, and sometimes had the wrong sign.", "The highest power factor is sought among the dopings of 10¹⁷ to 10²¹ per cm³ that give the coefficient the carriers' own sign, and leave the Fermi level within 0.5 eV of the gap.", "Doping only moves the Fermi level in the static crystal's bands, which is crude at 10²¹ per cm³. Phonon drag and polarons are left out, and whether the crystal can be so doped or so heated isn't calculated.", "The remaining notes are on the crystal's structure and ground state.", "Without spin–orbit coupling, a narrow gap in r²SCAN+rVV10 of a compound of Sb, Te, Hg or Tl can be too wide as well as too narrow."], "caution": "Some of these results are doubtful; see the notes after them.", "values": {"net_doping_per_cm3": [1e+18, 1e+19, 1e+20, 1e+21], "seebeck_coefficient_microvolt_per_K": {"300 K": [-360, -175, -52, null], "600 K": [-453, -259, -99, null], "900 K": [-506, -312, -137, null]}, "seebeck_coefficient_with_scattering_by_density_of_states_microvolt_per_K": {"300 K": [-311, -132, -27, null], "600 K": [-399, -208, -58, null], "900 K": [-450, -256, -85, null]}, "seebeck_coefficient_by_axis_microvolt_per_K": {"a": {"300 K": [-359, -174, -52, null], "600 K": [-452, -258, -98, null], "900 K": [-506, -312, -137, null]}, "b": {"300 K": [-364, -179, -56, null], "600 K": [-459, -266, -107, null], "900 K": [-513, -319, -142, null]}, "c": {"300 K": [-359, -174, -52, null], "600 K": [-451, -258, -97, null], "900 K": [-504, -311, -136, null]}}, "conductivity_over_relaxation_time_1e18_per_ohm_m_s": {"300 K": [0.087, 0.85, 7.4, null], "600 K": [0.081, 0.8, 7.2, null], "900 K": [0.076, 0.75, 6.8, null]}, "conductivity_over_relaxation_time_by_axis_1e18_per_ohm_m_s": {"a": {"300 K": [0.11, 1.1, 9.5, null], "600 K": [0.1, 1.0, 9.1, null], "900 K": [0.097, 0.95, 8.7, null]}, "b": {"300 K": [0.034, 0.33, 3.1, null], "600 K": [0.033, 0.32, 3.1, null], "900 K": [0.031, 0.31, 3.0, null]}, "c": {"300 K": [0.12, 1.1, 9.7, null], "600 K": [0.11, 1.0, 9.3, null], "900 K": [0.099, 0.97, 8.8, null]}}, "undoped_seebeck_coefficient_microvolt_per_K": {"600 K": -221, "900 K": -171}, "undoped_seebeck_coefficient_with_scattering_by_density_of_states_microvolt_per_K": {"600 K": -604, "900 K": -471}, "undoped_seebeck_coefficient_by_axis_microvolt_per_K": {"a": {"600 K": -285, "900 K": -192}, "b": {"600 K": -41, "900 K": -106}, "c": {"600 K": -225, "900 K": -173}}, "undoped_conductivity_over_relaxation_time_1e18_per_ohm_m_s": {"600 K": 8.2e-05, "900 K": 0.0053}, "undoped_conductivity_over_relaxation_time_by_axis_1e18_per_ohm_m_s": {"a": {"600 K": 0.0001, "900 K": 0.0067}, "b": {"600 K": 3.8e-05, "900 K": 0.0024}, "c": {"600 K": 0.00011, "900 K": 0.0069}}, "undoped_carriers_of_each_sign_per_cm3": {"600 K": 630000000000000.0, "900 K": 4.5e+16}, "fermi_level_above_the_conduction_band_bottom_eV": {"300 K": [-0.04, 0.03, 0.2, null], "600 K": [-0.14, -0.01, 0.19, null], "900 K": [-0.27, -0.08, 0.16, null]}, "conductivity_mass_in_electron_masses": {"300 K": [0.32, 0.33, 0.38, null], "600 K": [0.35, 0.35, 0.39, null], "900 K": [0.37, 0.38, 0.41, null]}, "seebeck_mass_in_electron_masses": {"300 K": [0.35, 0.36, 0.38, null], "600 K": [0.36, 0.37, 0.38, null], "900 K": [0.37, 0.38, 0.39, null]}, "highest_power_factor_over_relaxation_time_1e10_W_per_m_K2_s": {"300 K": 2.7, "600 K": 7.4, "900 K": 13}, "doping_at_that_power_factor_per_cm3": {"300 K": 2e+19, "600 K": 5e+19, "900 K": 9e+19}, "seebeck_coefficient_at_that_power_factor_microvolt_per_K": {"300 K": -130, "600 K": -137, "900 K": -142}, "gap_of_these_bands_eV": 1.09}, "structure": {"cell": {"a": 7.178, "b": 16.815, "c": 7.179}, "sites": [["Sr", "4c", 0, 0.0883, 0.25], ["Sr", "4c", 0, 0.4061, 0.25], ["Sr", "8d", 0.25, 0.25, 0], ["Sb", "4c", 0, 0.89, 0.25], ["N", "4c", 0, 0.253, 0.25], ["Te", "4c", 0, 0.6083, 0.25]], "relaxed_in": "r²SCAN+rVV10", "starting_structure": "a calculated one from the Alexandria database"}, "ground_state": {"method": "r²SCAN+rVV10", "program": "dft", "energy_above_hull_meV_per_atom": 26, "magnetic_order": "none"}, "notes_on_the_results": {"notes": ["The bands are r²SCAN's, corrected by a fit to HSE06's own levels at 48 k-points. Near the edges the fit misses a point that is left out of it by about 9 meV, on average.", "The bands have a gap of 1.09 eV, against a gap of 0.69 eV in r²SCAN with spin–orbit coupling.", "Within 0.3 eV of their bottom, the conduction bands have minima at the zone-boundary point k = (0, 1, 0) (one valley). Here k is in the reciprocal axes of the conventional cell. Valleys with a barrier of under 15 meV between them count as one. Where two bands cross, the interpolation can make the crossing look like a valley.", "The sums count the calculated bands' states within 1.2 eV of the band edges, with BoltzTraP2's limit on the Fermi function's argument (fd._FD_XMAX) set to 60. For the second set, our script finds the mean squared velocity at each energy in bins of 0.005 meV, on up to eight randomly shifted k-meshes.", "BoltzTraP2 interpolated the bands from 246 k-points that symmetry leaves distinct, and misses further points near the edges by about 1 meV. The crystal's lattice planes lie up to 8.4 Å apart, so each k-point near a band edge was put on a line of 16 across the zone, at right angles to those planes. As a check, the sums were repeated with lines of half as many, and with a Fourier series that is smoother from one line to the next, each time with other random shifts. That changes the given tables of Seebeck coefficients and conductivities by 1% or less, with a coefficient's size taken as at least 86 μV/K and at most 500.", "The undoped values hang on the gap, and the coefficient above all on the assumption that electrons and holes have the same relaxation time. At 600 and 900 K they hold only for a perfect crystal, since a real one's defects can outnumber so few carriers. At 300 K so few carriers cross the gap that they aren't given.", "A null Seebeck coefficient at one doping is where the Fermi level would lie over 0.5 eV beyond the gap, which wasn't calculated."]}, "run_times": {"this_property": ["r²SCAN single point, 2 runs (14 atoms): 13 s (24 k-points) and 33 s (120 k-points) on 4 vCPUs (AMD EPYC).", "r²SCAN single point with band energies (14 atoms, 75 k-points, bands at 62 k-points): 14 s on 16 vCPUs (AMD EPYC).", "r²SCAN single point with band energies (14 atoms, 75 k-points, bands at 8 k-points): 19 s on 4 vCPUs (AMD EPYC).", "r²SCAN+SOC single point with band energies, 5 runs (14 atoms, 48 k-points): from 16 s (bands at 6 k-points) to 69 s (bands at 68 k-points) on 16 vCPUs, summing to 3.1 min.", "Gaussian-process model of a hybrid's correction to the bands, 4 runs: 1 to 2 s each on 4 vCPUs (AMD EPYC), summing to 6 s.", "HSE06+SOC single point with band energies, 4 runs (14 atoms, 15 k-points, light settings): from 84 s (bands at 9 k-points) to 2.0 min (bands at 12 k-points) on 32 vCPUs (Intel Xeon), summing to 7.0 min.", "r²SCAN+SOC single point with band energies, 2 runs (14 atoms, 48 k-points, bands at 73 k-points): 93 s to 2.6 min each on 16 vCPUs (Intel Xeon).", "BoltzTraP2, band interpolation and Boltzmann transport, 3 runs (14 atoms, 10 bands): from 11 s (246 irreducible k-points) to 12 s (180 irreducible k-points) on 4 vCPUs (AMD EPYC), summing to 35 s.", "BoltzTraP2, band interpolation and search for valleys (14 atoms, 10 bands, 106 irreducible k-points): 4 s on 4 vCPUs (AMD EPYC).", "Together these used 5.8 vCPU-hours."]}}